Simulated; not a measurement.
{"film": "amorphous In–Ga–Zn oxide (In:Ga:Zn = 2:1:2)", "defect": "one added H", "method": "Plane-wave PAW DFT in VASP 6.6.1, with the potentials In_d, Ga_d_GW, Zn, O and H, at 450 eV, in a periodic amorphous cell of about 72 metal atoms, made self-consistent at the one k-point (¼, ¼, ¼). Each run begins with a rough one in PBEsol, which in a charged cell gives a BRMIX warning, as it starts from neutral atoms. Every run is a single point at a structure that r²SCAN relaxed in our DFT code, in a cell that a learned potential had quenched. A defect's structure is a minimum from a search about one site. It needn't be the lowest there, nor its charge the stable one. The cell has one defect for about 100 O, and a uniform background cancels any charge. Its O are matched to the perfect film's by the least movement, which also names any vacant site, and a distance from the defect is from the nearest of that site and its H. The O K edge is the absorption of X-rays by one O's 1s electron, in the dipole approximation, as the mean of three polarisations. The cell is made self-consistent, without spin, with a whole 1s electron or half of one taken from that O and from the cell, in the meta-GGA r²SCAN or LAK. With that density held, the empty levels are found at four special k-points. A line's energy is its level, plus the cost in total energy of the whole hole in the same functional, plus one constant for each method, which puts crystalline ZnO's highest peak at 537.6 eV, the median of seven published spectra, which span 1.1 eV. Lines are Gaussians, 1 eV wide at half height, and there are no vibrations or excitations of a second electron. Everything is for 528 to 548 eV. The edge is where the cross-section first reaches 0.25 Mb, the mean energy is weighted by it, and a peak is a maximum that stands out by 3% of the highest. An initial-state shift is the depth of r²SCAN's 1s level with no hole, less the mean in the perfect cell. For that, the levels of the half of the atoms that lie furthest from the defect are aligned with the perfect cell's. The O is the hydroxyl's, or at a vacancy the one within 4 Å whose level the vacancy changes most, up or down. It's compared with the O at the same site of the perfect film. A film's spectrum would be the mean over all its O. The initial-state shifts aren't corrected for the charged defect's periodic images or background. In, Ga and Zn count as bonded to O within 2.65, 2.35 and 2.5 Å, and to H within 2.45, 2.2 and 2.25, and H to O within 1.3.", "film's_making": "The film is modelled by 7 cubic, periodic and stoichiometric cells of 161 atoms, with no surface and no hydrogen of their own. A learned potential cooled each from a melt, at 10 K/ps from 1,900 to 700 K, at no pressure. 1 more of this film's cells was dropped for beginning to crystallise. r²SCAN relaxed the cells to zero pressure, though a cube keeps a shear stress of about 1 GPa, and aged them: it put a vacancy (neutral, and +2) or a proton at each O, or a hydride beside each metal atom, relaxed, undid that and relaxed again, and kept any form that was over 0.04 eV lower with no O–O or metal–metal bond. A wider search can still find lower ones. A sputtered or ALD film isn't made so, and its structure may differ.", "known_errors": "At three sites in r²SCAN with a whole hole, a 3×3×3 mesh in place of the four k-points changed the cross-section by 1% on average, and moved the edge and peaks by at most 0.1 eV, though a faint peak can come or go. No larger cell was tried, and no second code has repeated a spectrum.", "lab_check": "Six measured peaks of crystalline β-Ga₂O₃, In₂O₃ and Mg(OH)₂ were compared with our nearest ones. On the scale that we had fixed beforehand, from the highest peaks of ZnO and MgO, r²SCAN's with a whole hole were 1.0 eV off on average, or 30% of the peaks' spacing, which misses our bar of 15%. That matched different peaks of MgO, so after seeing the spectra we set the scale here on ZnO alone. On it the miss is 0.5 eV (15%) with a whole hole in either functional, which is no fresh test. Half a hole does as well on the oxides, but gives no separate first peak in the hydroxide. The heights weren't checked, and we found no measured spectrum of a film like these or of a defect.", "series": "O K edges: added H atoms in amorphous In–Ga–Zn oxide (In:Ga:Zn = 2:1:2)", "cell": {"name": "cell 3, site 75", "atoms_with_no_defect": "In28 Ga14 Zn28 O91", "side_Å": 12.62, "film's_density_g/cm³": 6.03}, "charge": "+1", "hydrogen_is": "a hydroxyl", "atoms_within_4_Å_of_the_defect_or_described_below,_by_their_numbers_in_this_cell,_xyz_in_Å": "H 161: 0.00 0.00 0.00; O 154: 0.12 0.45 -0.86; O 75: -0.26 -1.00 1.47; Ga 31: 1.10 0.10 2.06; In 15: -1.95 -0.17 -1.49; Zn 53: 0.20 2.39 -0.54; O 103: 0.34 1.76 1.70; Ga 34: -0.02 -2.58 0.58; O 151: -1.23 -2.22 -0.88; Zn 52: 2.61 0.04 -1.20; O 109: 2.67 0.04 1.04; O 128: -2.94 0.55 0.27; In 22: -2.62 -0.43 2.14; O 80: -0.85 -0.55 -3.29; O 127: 1.71 -3.10 0.26; Zn 62: 0.66 0.77 -3.42; O 152: 1.17 2.53 -2.34; O 159: -1.45 3.43 -0.23; O 145: 2.25 -0.22 -3.13; Zn 61: -0.86 2.13 3.27; Ga 40: 1.46 3.28 1.75", "O": "atom 154", "is": "a hydroxyl's O", "neighbours_(and_how_many_O_each_metal_has)": "Zn at 1.97 Å (5 O), In at 2.25 Å (6 O); H at 0.983 Å", "from_the_defect_Å": 0.98, "in_the_perfect_film": "Zn at 1.95 Å (5 O), Zn at 2.10 Å (5 O), Zn at 2.11 Å (5 O), In at 2.22 Å (6 O)", "moved_from_there_Å": 0.38, "initial-state_shift_in_r²SCAN_eV": 0.71, "of_which_the_change_from_the_perfect_film_eV": 0.94, "absorption_in_the_perfect_film": {"cross-section_in_Mb_at_every_0.5_eV_from_528_eV": {"r²SCAN, whole hole": "0.00 0.00 0.00 0.00 0.01 0.04 0.09 0.20 0.39 0.62 0.87 1.19 1.30 1.04 0.83 0.75 0.65 0.55 0.50 0.58 0.66 0.60 0.52 0.54 0.53 0.40 0.33 0.32 0.32 0.35 0.42 0.49 0.49 0.47 0.46 0.45 0.44 0.42 0.40 0.38 0.39", "r²SCAN, half a hole": "0.00 0.00 0.00 0.01 0.04 0.07 0.14 0.26 0.39 0.53 0.74 1.14 1.39 1.24 1.06 1.00 0.86 0.67 0.67 0.78 0.78 0.70 0.69 0.74 0.63 0.47 0.41 0.38 0.39 0.44 0.52 0.55 0.55 0.54 0.53 0.52 0.50 0.48 0.46 0.45 0.44", "LAK, whole hole": "0.00 0.00 0.00 0.00 0.01 0.04 0.10 0.22 0.44 0.67 0.93 1.21 1.23 0.96 0.80 0.72 0.62 0.52 0.47 0.56 0.65 0.58 0.49 0.49 0.50 0.39 0.32 0.31 0.31 0.34 0.41 0.48 0.49 0.46 0.45 0.44 0.43 0.41 0.38 0.37 0.38"}, "peaks_in_eV_(and_Mb)": {"r²SCAN, whole hole": "533.9 (1.32), 538.0 (0.66), 539.7 (0.55), 543.7 (0.50)", "r²SCAN, half a hole": "534.0 (1.39), 537.7 (0.79), 539.5 (0.74), 543.6 (0.55)", "LAK, whole hole": "533.7 (1.28), 538.0 (0.65), 543.7 (0.50)"}, "edge_eV": {"r²SCAN, whole hole": 531.66, "r²SCAN, half a hole": 531.48, "LAK, whole hole": 531.58}, "mean_energy_eV": {"r²SCAN, whole hole": 538.45, "r²SCAN, half a hole": 538.57, "LAK, whole hole": 538.39}}, "absorption_with_the_defect": {"cross-section_in_Mb_at_every_0.5_eV_from_528_eV": {"r²SCAN, whole hole": "0.00 0.00 0.00 0.00 0.00 0.00 0.00 0.00 0.02 0.06 0.13 0.30 0.52 0.71 0.88 0.98 0.99 1.08 1.26 1.29 1.11 0.96 0.92 0.86 0.67 0.52 0.53 0.53 0.45 0.39 0.41 0.43 0.42 0.41 0.42 0.41 0.39 0.38 0.37 0.35 0.33", "r²SCAN, half a hole": "0.00 0.00 0.00 0.00 0.00 0.00 0.00 0.02 0.04 0.09 0.17 0.29 0.41 0.58 0.83 0.96 0.87 0.82 0.84 0.85 0.87 1.05 1.35 1.34 1.03 0.84 0.83 0.76 0.63 0.60 0.57 0.53 0.54 0.57 0.55 0.51 0.48 0.47 0.45 0.42 0.38", "LAK, whole hole": "0.00 0.00 0.00 0.00 0.00 0.00 0.00 0.00 0.02 0.05 0.12 0.28 0.52 0.71 0.86 0.96 1.01 1.09 1.28 1.33 1.10 0.90 0.85 0.85 0.71 0.52 0.48 0.51 0.46 0.38 0.39 0.42 0.42 0.40 0.41 0.40 0.38 0.38 0.37 0.35 0.32"}, "peaks_in_eV_(and_Mb)": {"r²SCAN, whole hole": "537.3 (1.31)", "r²SCAN, half a hole": "535.4 (0.96), 539.2 (1.41), 544.6 (0.57)", "LAK, whole hole": "537.3 (1.35), 543.7 (0.42)"}, "edge_eV": {"r²SCAN, whole hole": 533.37, "r²SCAN, half a hole": 533.32, "LAK, whole hole": 533.42}, "mean_energy_eV": {"r²SCAN, whole hole": 539.3, "r²SCAN, half a hole": 539.91, "LAK, whole hole": 539.29}}, "change_from_the_perfect_film_eV": {"edge": {"r²SCAN, whole hole": 1.71, "r²SCAN, half a hole": 1.84, "LAK, whole hole": 1.84}, "mean energy": {"r²SCAN, whole hole": 0.84, "r²SCAN, half a hole": 1.34, "LAK, whole hole": 0.9}}, "run_times": ["r²SCAN ground state, with core levels and field gradients, in VASP, 2 runs (161 to 162 atoms): 401 to 564 s each on 16 vCPUs (AMD EPYC, Intel Xeon).", "r²SCAN single point with a core hole, and its absorption at that density, in VASP, 2 runs (161 to 162 atoms): 1,342 to 1,839 s each on 16 vCPUs (AMD EPYC, Intel Xeon).", "r²SCAN single point with half a core hole, and its absorption at that density, in VASP, 2 runs (161 to 162 atoms): 2,324 to 2,542 s each on 16 vCPUs (AMD EPYC).", "LAK single point with a core hole, and its absorption at that density, in VASP, 2 runs (161 to 162 atoms): 1,631 to 1,843 s each on 16 vCPUs (AMD EPYC, Intel Xeon).", "LAK ground state, with core levels and field gradients, in VASP, 2 runs (161 to 162 atoms): 966 to 985 s each on 16 vCPUs (AMD EPYC)."]}